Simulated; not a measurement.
{"title": "HF turning OH into H₂O, with NH₃ as the proton's relay, on hydroxylated tetragonal SrTiO₃(001), SrO-ended, with 3.3 OH that bridge two Sr and 3.3 lattice OH per nm², with its F going to Sr", "sort": "an anion's removal by an acid", "process": "chemical etching, by neutral molecules or atoms in a vacuum, with no ions, light or solvent", "equation": "*Sr + *OH + HF(g) + NH₃(g) → *Sr–F + H₂O(g) + NH₃(g)", "notation": "A star marks an atom that is bound to the rest of the solid, a dot a dangling bond, and (g) one molecule or atom in the gas.", "surface": "hydroxylated tetragonal SrTiO₃(001), SrO-ended, with 3.3 OH that bridge two Sr and 3.3 lattice OH per nm².", "molecules": ["HF, hydrogen fluoride", "NH₃, ammonia"], "series": [{"series": "A molecule parts over two of the surface's atoms (the etchant: HF; the surface: hydroxylated tetragonal SrTiO₃(001), SrO-ended, with 3.3 OH that bridge two Sr and 3.3 lattice OH per nm²; the atoms to which its halves are drawn: Sr and OH)", "what_changes": "the proton's relay", "here": "NH₃"}, {"series": "A molecule parts over two of the surface's atoms (the etchant: HF; the proton's relay: NH₃; the atoms to which its halves are drawn: a cation and OH)", "what_changes": "the surface and its site", "here": "hydroxylated tetragonal SrTiO₃(001), SrO-ended, with 3.3 OH that bridge two Sr and 3.3 lattice OH per nm²; Sr and OH"}], "method": {"slab": "The slab was cut from the bulk crystal, with 5 planes, of which the lowest 2 are held. Water was split on it, at places that were sought with the learned potential PET-MAD and ranked in r²SCAN+rVV10. Its back has the same ending, which is held too. For this record DFT relaxed all but the 52 held atoms of the slab's 120 (Sr₂₄Ti₁₆H₁₆O₆₄), in a periodic cell of 11.00 by 11.00 Å at 90° (1.21 nm²) that is 27.5 Å high.", "dft": "Plane-wave PAW DFT, with a cutoff of 570 eV (around which the plane waves fade out), a 2×2 mesh of k-points shifted from Γ by 0.5 and 0.5 of a step, Gaussian smearing of 0.01 eV and a dipole correction. Each gas is one molecule in a box, at the same cutoff. Structures were converged on r²SCAN+rVV10's own forces, to 0.03 eV/Å unless a doubt says otherwise, by our optimiser, in which a learned potential only chooses the next point. Each energy is then a single point with a search for lower electronic states, magnetic ones included. The values in HSE06-D3(BJ), rev-vdW-DF2, RPBE and ωB97M-V are such single points on r²SCAN+rVV10's structures, and not those methods' own minima or saddles. RPBE has no dispersion term, so can put a state that dispersion binds, as it does a large adsorbed molecule, far too high.", "search": "Paths were searched with the potential PET-MAD (PET-MAD-S 1.6, learned from r²SCAN without spin), with D3(BJ) added. From 3 choices of reacting atoms it relaxed 177 poses with the bonds half made, tried to climb from 26 of them to saddles, and drove the bonds from 16 other starts, and found 10 paths, repeats included. The choices were of these sorts: over two bonded atoms; over two atoms that aren't bonded. 6 of the lowest paths were then tried in DFT. The record gives one that runs downhill from the gas if there is one, and otherwise the lowest, preferring those without side reactions. Each saddle has a negative curvature in DFT, and was followed down on both sides. A lower path, or another reaction altogether, may exist. Any barrier between the gas and the path's start wasn't searched for in DFT. Beside those counts, a second search from 34 new starts, with another learned potential, offered DFT two further paths. The lowest product was also sought by a second search, from new starts.", "zero_point_terms": "They are harmonic, from the vibrations of 11 atoms at and around the reacting bonds, with all the others held.", "warnings": "The optimiser's points go through the program's interface for dynamics, which can warn of a trajectory's energy whenever the search jumps to an unrelated structure. A real change of electronic state at a given structure shows against its single point, and is then listed as a doubt."}, "known_errors": ["This sort of step hasn't been checked against measurements. Where 17 saddles from the same search were set against experiments, mostly for small molecules on silicon and metals, r²SCAN+rVV10's energy from the gas was off by 0.38 eV on average (70% of their mean size), and too low in 16.", "In a random 44 steps with a whole barrier, a harder search from another seed moved that by a mean 0.04 eV (3%), and lowered no highest saddle by over 0.05 eV, but in two it found only a barrier 0.3 or 0.5 eV (5 or 48%) higher. Of eight with a partial or stray path, it lowered one by 1.05 eV (75% of those barriers' mean). Of 11 with no barrier, it gave a saddle in one. ", "Energies are electronic ones, extrapolated to no smearing, with no zero-point, thermal or entropy terms and no spin–orbit coupling. They hold for this slab and coverage, and the slab's size wasn't varied for this case."], "doubts": ["Some of these results are doubtful; see the notes after them."], "reacting_bonds": {"mechanism_searched": "The molecule's F goes to Sr. Its H goes to OH, which leaves as H₂O. The proton goes by way of NH₃, which takes it and gives up one of its own.", "site_and_mechanism": "over two bonded atoms", "bonds_to_form": ["Sr97–F121", "N123–H122", "O113–H124"], "bonds_to_break": ["F121–H122", "N123–H124"], "bonds_free_to_break_or_stay": ["O113–Sr97", "O113–Sr101"]}, "outcome": "One saddle was found on the path. The step's largest rise is from the path's end to the products apart.", "values": [{"quantity": "barrier, for a later part of the step", "definition": "The energy of the saddle less that of the path's start.", "eV": {"r²SCAN+rVV10": 0.03, "HSE06-D3(BJ)": 0.04, "rev-vdW-DF2": 0.03, "RPBE": -0.06, "ωB97M-V": 0.02}, "agreement": "The slab's 4 methods with dispersion span 0.02 eV.", "zero_point_term_to_add_eV": {"r²SCAN+rVV10": -0.02}}, {"quantity": "saddle's energy from the gas, for a later part of the step", "definition": "The energy of the saddle less that of the reactants apart. It's negative where the saddle lies below the gas's level.", "eV": {"r²SCAN+rVV10": -1.64, "HSE06-D3(BJ)": -1.56, "rev-vdW-DF2": -1.54, "RPBE": -0.95, "ωB97M-V": -1.43}, "agreement": "The slab's 4 methods with dispersion agree on the sign, and span 0.21 eV, or 13% of r²SCAN+rVV10's value. RPBE, without dispersion, has the same sign as r²SCAN+rVV10.", "zero_point_term_to_add_eV": {"r²SCAN+rVV10": 0.17}}, {"quantity": "reverse barrier, for a part of the step", "definition": "The energy of the saddle less that of the path's end.", "eV": {"r²SCAN+rVV10": 0.5, "HSE06-D3(BJ)": 0.43, "rev-vdW-DF2": 0.37, "RPBE": 0.41, "ωB97M-V": 0.63}, "agreement": "The slab's 4 methods with dispersion span 0.26 eV, or 52% of r²SCAN+rVV10's value.", "zero_point_term_to_add_eV": {"r²SCAN+rVV10": -0.07}}, {"quantity": "largest rise", "definition": "Each method's own largest rise from one state to a later one, between the reactants and the products, among the states that it calculated. In r²SCAN+rVV10 it's from the path's end to the products apart.", "eV": {"r²SCAN+rVV10": 1.33, "HSE06-D3(BJ)": 1.25, "rev-vdW-DF2": 1.16, "RPBE": 0.54, "ωB97M-V": 1.27}, "agreement": "The slab's 4 methods with dispersion span 0.17 eV, or 13% of r²SCAN+rVV10's value.", "zero_point_term_to_add_eV": {"r²SCAN+rVV10": -0.2}}, {"quantity": "adsorption energy", "definition": "The energy of the adsorbed complex less that of the reactants apart. It's negative where the gas binds, before it reacts. Only places near the reacting sites were searched.", "eV": {"r²SCAN+rVV10": -1.57, "HSE06-D3(BJ)": -1.44, "rev-vdW-DF2": -1.4, "RPBE": -0.7, "ωB97M-V": -1.36}, "agreement": "The slab's 4 methods with dispersion agree on the sign, and span 0.21 eV, or 13% of r²SCAN+rVV10's value. RPBE, without dispersion, has the same sign as r²SCAN+rVV10.", "zero_point_term_to_add_eV": {"r²SCAN+rVV10": 0.16}}, {"quantity": "reaction energy", "definition": "The energy of the products apart less that of the reactants apart. It's negative where the step releases energy. The surface after was relaxed from this path's end, and may not be in its lowest form.", "eV": {"r²SCAN+rVV10": -0.8, "HSE06-D3(BJ)": -0.75, "rev-vdW-DF2": -0.75, "RPBE": -0.82, "ωB97M-V": -0.78}, "agreement": "The slab's 4 methods with dispersion agree on the sign, and span 0.05 eV, or 6% of r²SCAN+rVV10's value. RPBE, without dispersion, has the same sign as r²SCAN+rVV10.", "zero_point_term_to_add_eV": {"r²SCAN+rVV10": 0.04}}, {"quantity": "reaction energy before anything leaves", "definition": "The energy of the path's end less that of the reactants apart.", "eV": {"r²SCAN+rVV10": -2.14, "HSE06-D3(BJ)": -1.99, "rev-vdW-DF2": -1.91, "RPBE": -1.36, "ωB97M-V": -2.06}, "agreement": "The slab's 4 methods with dispersion agree on the sign, and span 0.23 eV, or 11% of r²SCAN+rVV10's value. RPBE, without dispersion, has the same sign as r²SCAN+rVV10.", "zero_point_term_to_add_eV": {"r²SCAN+rVV10": 0.24}}, {"quantity": "desorption energy of what leaves", "definition": "The energy of the products apart less that of the path's end. It includes the surface's relaxation afterwards, and no barrier to it was searched for.", "eV": {"r²SCAN+rVV10": 1.33, "HSE06-D3(BJ)": 1.25, "rev-vdW-DF2": 1.16, "RPBE": 0.54, "ωB97M-V": 1.27}, "agreement": "The slab's 4 methods with dispersion agree on the sign, and span 0.17 eV, or 13% of r²SCAN+rVV10's value. RPBE, without dispersion, has the same sign as r²SCAN+rVV10.", "zero_point_term_to_add_eV": {"r²SCAN+rVV10": -0.2}}], "notes": ["A separate search over sites and conformers found no product of this equation alone that lies more than 0.05 eV below this path's.", "No rate is given, since the barrier or the vibrations that were calculated don't support one."], "states": {"about": "All of these are r²SCAN+rVV10's, unless a key names another method. An atom's number is its place in the cell, and a bonded neighbour is any atom within about 1.3 times the sum of the covalent radii, which at a saddle can be a mere contact. Energies count from the surface before the step, with any arriving gas far away. An imaginary wavenumber is from DFT's curvature along a direction that the optimiser's model gave, so its size is a lower limit. Stiff vibrations are the harmonic ones above 1300 cm⁻¹, of the atoms around the reacting bonds alone. A slab's gap and edges are those of the whole thin slab at its k-points, surface states and underside included, so they aren't the material's own. Those points omit Γ, so they can overstate even the slab's gap, and serve only to compare states. Where a molecule has no bound empty level, its LUMO is a state of its box. The dipole is the whole cell's, and is positive where its positive end is on top.", "in_order": [{"state": "the surface before the step", "is": "a minimum", "lengths_Å": {"O113–Sr97": 2.54, "O113–Sr101": 2.54}, "stiff_vibrations_per_cm": [2696, 3873], "bonded_neighbours_Å": {"Sr97": "8 O at 2.53 to 2.93", "Sr101": "8 O at 2.54 to 2.92", "O113": "H117 0.96, Sr97 2.54, Sr101 2.54"}, "bader_charges_e": {"Sr97": 1.63, "Sr101": 1.63, "O113": -1.33}, "gap_eV": {"r²SCAN+rVV10": 2.67, "HSE06-D3(BJ)": 3.81}, "band_edges_from_the_vacuum_eV": {"r²SCAN+rVV10": {"highest_filled": -4.85, "lowest_empty": -2.18}, "HSE06-D3(BJ)": {"highest_filled": -5.55, "lowest_empty": -1.74}}, "dipole_e_Å": 0.0}, {"state": "the first arriving gas", "is": "a molecule of HF", "lengths_Å": {"F121–H122": 0.92}, "stiff_vibrations_per_cm": [4095], "bonded_neighbours_Å": {"F121": "H122 0.92", "H122": "F121 0.92"}, "bader_charges_e": {"F121": -0.72, "H122": 0.72}, "homo_lumo_gap_eV": {"r²SCAN+rVV10": 9.73, "HSE06-D3(BJ)": 10.74}}, {"state": "the second arriving gas", "is": "a molecule of NH₃", "lengths_Å": {"N123–H124": 1.01}, "stiff_vibrations_per_cm": [1670, 1671, 3475, 3592, 3594], "bonded_neighbours_Å": {"N123": "H126 1.01, H124 1.01, H125 1.01", "H124": "N123 1.01"}, "bader_charges_e": {"N123": -1.05, "H124": 0.35}, "homo_lumo_gap_eV": {"r²SCAN+rVV10": 6.23, "HSE06-D3(BJ)": 6.76}}, {"state": "the adsorbed complex", "is": "a minimum off the path, the lowest that was found with the gas whole, which may lie at another site", "energy_eV": -1.57, "lengths_Å": {"N123–H122": 1.37, "F121–H122": 1.08, "N123–H124": 1.03, "F121–Sr97": 2.55, "H122–Sr97": 2.72}, "bonded_neighbours_Å": {"Sr97": "F121 2.55, 9 O at 2.56 to 3.10", "F121": "H122 1.08, Sr97 2.55", "H122": "F121 1.08", "N123": "H126 1.01, H124 1.03, H125 1.04", "H124": "N123 1.03"}, "bader_charges_e": {"Sr97": 1.64, "F121": -0.8, "H122": 0.65, "N123": -1.19, "H124": 0.43, "sum over the atoms from the gas": -0.06}, "gap_eV": {"r²SCAN+rVV10": 2.68, "HSE06-D3(BJ)": 3.82}, "dipole_e_Å": -0.03}, {"state": "the path's start", "is": "a minimum", "energy_eV": -1.67, "lengths_Å": {"Sr97–F121": 2.35, "N123–H122": 1.13, "O113–H124": 1.63, "F121–H122": 1.34, "N123–H124": 1.07, "O113–Sr97": 4.19, "O113–Sr101": 2.44}, "bonded_neighbours_Å": {"Sr97": "F121 2.35, 8 O at 2.51 to 2.91", "Sr101": "8 O at 2.44 to 2.87", "O113": "H117 0.96, Sr101 2.44", "F121": "Sr97 2.35", "H122": "N123 1.13", "N123": "H126 1.01, H125 1.04, H124 1.07, H122 1.13", "H124": "N123 1.07"}, "bader_charges_e": {"Sr97": 1.64, "Sr101": 1.61, "O113": -1.33, "F121": -0.82, "H122": 0.59, "N123": -1.23, "H124": 0.53, "sum over the atoms from the gas": -0.08}, "gap_eV": {"r²SCAN+rVV10": 2.67, "HSE06-D3(BJ)": 3.81}, "dipole_e_Å": -0.18}, {"state": "the saddle", "is": "a saddle", "energy_eV": -1.64, "lengths_Å": {"Sr97–F121": 2.35, "N123–H122": 1.14, "O113–H124": 1.52, "F121–H122": 1.3, "N123–H124": 1.1, "O113–Sr97": 4.24, "O113–Sr101": 2.48}, "angles_deg": {"H122–F121–Sr97": 113, "O113–Sr97–F121": 64, "F121–H122–N123": 170, "H124–N123–H122": 107, "N123–H124–O113": 165, "Sr97–O113–H124": 70, "Sr101–O113–H124": 96}, "imaginary_wavenumber_per_cm": 60, "bonded_neighbours_Å": {"Sr97": "F121 2.35, 8 O at 2.52 to 2.89", "Sr101": "8 O at 2.48 to 2.85", "O113": "H117 0.96, Sr101 2.48", "F121": "Sr97 2.35", "H122": "N123 1.14", "N123": "H126 1.01, H125 1.02, H124 1.10, H122 1.14", "H124": "N123 1.10"}, "bader_charges_e": {"Sr97": 1.64, "Sr101": 1.61, "O113": -1.33, "F121": -0.82, "H122": 0.6, "N123": -1.18, "H124": 0.55}, "gap_eV": {"r²SCAN+rVV10": 2.66, "HSE06-D3(BJ)": 3.81}, "dipole_e_Å": -0.03}, {"state": "the path's end", "is": "a minimum", "energy_eV": -2.14, "lengths_Å": {"Sr97–F121": 2.4, "N123–H122": 1.02, "O113–H124": 0.99, "F121–H122": 1.83, "N123–H124": 1.81, "O113–Sr97": 4.94, "O113–Sr101": 2.66}, "bonded_neighbours_Å": {"Sr97": "F121 2.40, 8 O at 2.53 to 3.09", "Sr101": "F121 2.59, 9 O at 2.60 to 3.12", "O113": "H124 0.99, H117 0.99, Sr101 2.66, Sr100 2.89", "F121": "Sr97 2.40, Sr101 2.59", "H122": "N123 1.02", "N123": "H126 1.01, H125 1.01, H122 1.02", "H124": "O113 0.99"}, "bader_charges_e": {"Sr97": 1.63, "Sr101": 1.66, "O113": -1.32, "F121": -0.85, "H122": 0.45, "N123": -1.13, "H124": 0.62}, "gap_eV": {"r²SCAN+rVV10": 2.66, "HSE06-D3(BJ)": 3.8}, "dipole_e_Å": 0.08, "other_bonds_since_the_reactants": "Sr100–O113 and Sr101–F121 formed"}, {"state": "the surface after the step", "is": "a minimum", "lengths_Å": {"Sr97–F121": 2.46}, "stiff_vibrations_per_cm": [3115], "bonded_neighbours_Å": {"Sr97": "F121 2.46, O91 2.54, O105 2.55, O95 2.56, O78 2.66, O83 2.77, O93 2.81, O69 2.93", "Sr101": "F121 2.46, O91 2.54, O106 2.55, O94 2.56, O79 2.66, O81 2.77, O93 2.82, O71 2.93", "F121": "Sr101 2.46, Sr97 2.46"}, "bader_charges_e": {"Sr97": 1.64, "Sr101": 1.64, "F121": -0.85}, "gap_eV": {"r²SCAN+rVV10": 2.67, "HSE06-D3(BJ)": 3.81}, "band_edges_from_the_vacuum_eV": {"r²SCAN+rVV10": {"highest_filled": -5.12, "lowest_empty": -2.45}, "HSE06-D3(BJ)": {"highest_filled": -5.82, "lowest_empty": -2.02}}, "dipole_e_Å": -0.18, "other_bonds_since_the_reactants": "Sr101–F121 formed"}, {"state": "the first leaving gas", "is": "a molecule of H₂O", "lengths_Å": {"O113–H124": 0.96}, "stiff_vibrations_per_cm": [1641, 3812, 3913], "bonded_neighbours_Å": {"O113": "H117 0.96, H124 0.96", "H124": "O113 0.96"}, "bader_charges_e": {"O113": -1.14, "H124": 0.57}, "homo_lumo_gap_eV": {"r²SCAN+rVV10": 7.22, "HSE06-D3(BJ)": 7.97}}, {"state": "the second leaving gas", "is": "a molecule of NH₃", "lengths_Å": {"N123–H122": 1.01}, "stiff_vibrations_per_cm": [1669, 1669, 3474, 3591, 3592], "bonded_neighbours_Å": {"H122": "N123 1.01", "N123": "H122 1.01, H126 1.01, H125 1.01"}, "bader_charges_e": {"H122": 0.35, "N123": -1.05}, "homo_lumo_gap_eV": {"r²SCAN+rVV10": 6.23, "HSE06-D3(BJ)": 6.76}}]}, "structures": {"about": "Positions in Å of the reacting groups and the atoms that hold them, with the vacuum along +z. The minima and saddles are r²SCAN+rVV10's. The slab is periodic in its plane, so two bonded atoms may be printed a cell apart.", "the path's start": "Sr97 8.30 11.04 16.29; Sr100 2.71 11.01 16.33; Sr101 5.43 8.13 16.17; O113 4.87 9.48 18.13; H117 4.04 9.39 18.61; F121 8.43 10.94 18.63; H122 7.84 9.79 18.99; N123 7.30 8.80 18.97; H124 6.26 9.02 18.82; H125 7.69 8.34 18.12; H126 7.45 8.23 19.79", "the saddle": "Sr97 8.29 11.02 16.30; Sr100 2.71 11.02 16.32; Sr101 5.45 8.14 16.18; O113 4.80 9.49 18.15; H117 3.92 9.35 18.53; F121 8.33 10.91 18.64; H122 7.66 9.90 19.12; N123 7.04 8.97 19.35; H124 6.02 9.16 18.99; H125 7.46 8.22 18.81; H126 7.04 8.73 20.34", "the path's end": "Sr97 8.33 10.95 16.24; Sr100 2.72 11.01 16.34; Sr101 5.54 8.28 16.43; O113 4.12 9.46 18.34; H117 3.15 9.32 18.51; F121 6.87 9.97 17.87; H122 6.40 10.38 19.60; N123 5.72 10.49 20.36; H124 4.53 9.86 19.15; H125 6.00 9.88 21.11; H126 5.77 11.44 20.71"}, "notes_on_the_results": {"doubts": ["This slab is the plain cut of the crystal's low-temperature form, and leaves out any reconstruction of the real face. Its octahedra have turned to tilt mainly about an axis in the plane, unlike the bare slab's. Its indices are the cubic cell's.", "At the path's start F121–H122 parted already. No saddle was located for that, and one may lie higher.", "One of the potential's lowest adsorbed complexes reacted as DFT relaxed it, by this step or another, so there may be a way with no barrier.", "By the path's start O113 has already moved by over 1 Å, with Sr97–O113 parted. No saddle was located for that, and one may lie higher.", "At the saddle none of the step's own bonds is clearly forming or breaking: each is either well beyond a bond's length or little changed by the unstable mode, in which H125 moves most. So it's either a very loose saddle or that of another motion on the way, such as a group's turning. Values that rest on it are this path's, and a better path may lie lower."]}, "run_times": ["search for the step's paths with the learned potential PET-MAD and D3(BJ) (126 atoms): 5,395 s on 16 vCPUs (AMD EPYC).", "starts for a second search with the learned potential PET-MAD and D3(BJ) (126 atoms): 420 s on 8 vCPUs (Intel Xeon).", "searches for saddles and their ends with a learned potential, and not DFT (126 atoms): 244 s on one shared H100.", "single points on a second search's paths with the learned potential PET-MAD and D3(BJ) (126 atoms): 268 s on 4 vCPUs (AMD EPYC).", "r²SCAN+rVV10 relaxation, with the learned potential PET-MAD choosing the steps, 10 runs (119 to 126 atoms): 103 to 1,380 s each on 16 vCPUs (AMD EPYC, AMD EPYC 9755, Intel Xeon).", "r²SCAN+rVV10 single point, with a search for lower electronic states, 13 runs (119 to 126 atoms): 259 to 838 s each on 16 vCPUs (AMD EPYC, Intel Xeon).", "r²SCAN+rVV10 relaxation of a molecule in the DFT code, with the learned potential PET-MAD choosing the steps, 5 runs (2 to 4 atoms): 11 to 24 s each on 8 vCPUs (AMD EPYC, Intel Xeon).", "r²SCAN+rVV10 single point of a molecule in the DFT code, with a search for lower electronic states, 5 runs (2 to 4 atoms): 17 to 30 s each on 8 vCPUs (AMD EPYC, Intel Xeon).", "r²SCAN+rVV10 search for saddles and their ends in the DFT code, with the learned potential PET-MAD choosing the steps (126 atoms): 3,163 s on 16 vCPUs (Intel Xeon).", "search for the lowest product with the learned potential PET-MAD and D3(BJ), 2 runs (122 to 126 atoms): 252 to 438 s each on 16 vCPUs (AMD EPYC, Intel Xeon).", "first guesses at the step's saddles with the learned potential PET-MAD and D3(BJ) (122 atoms): 432 s on 16 vCPUs (AMD EPYC).", "relaxations with a learned potential, and not DFT (119 atoms): 29 s on one shared H100.", "checks of the proposed structures with the learned potential PET-MAD and D3(BJ) (122 atoms): 57 s on 8 vCPUs (AMD EPYC).", "relaxations with the learned potential PET-MAD and D3(BJ) (119 atoms): 65 s on 8 vCPUs (AMD EPYC).", "rev-vdW-DF2 single point of a molecule in the DFT code, with a search for lower electronic states, 4 runs (2 to 4 atoms): 9 to 24 s each on 8 vCPUs (AMD EPYC, Intel Xeon).", "RPBE single point of a molecule in the DFT code, with a search for lower electronic states, 4 runs (2 to 4 atoms): 6 to 8 s each on 8 vCPUs (AMD EPYC).", "HSE06-D3(BJ) single point of a molecule in the DFT code, with a search for lower electronic states, 4 runs (2 to 4 atoms): 10 to 13 s each on 8 vCPUs (AMD EPYC).", "ωB97M-V single point of a molecule in the DFT code, with a search for lower electronic states, 4 runs (2 to 4 atoms): 30 to 64 s each on 8 vCPUs (AMD EPYC, Intel Xeon).", "rev-vdW-DF2 single point, with a search for lower electronic states, 2 runs (120 to 126 atoms): 169 to 401 s each on 16 vCPUs (AMD EPYC, Intel Xeon).", "RPBE single point, with a search for lower electronic states, 2 runs (120 to 126 atoms): 143 to 211 s each on 16 vCPUs (AMD EPYC, Intel Xeon).", "HSE06-D3(BJ) single point, with a search for lower electronic states (120 atoms): 1,791 s on 16 vCPUs (Intel Xeon).", "a run of the DFT code that needed more memory, 2 runs (119 to 120 atoms): 2,372 to 2,846 s each on 16 vCPUs (Intel Xeon).", "ωB97M-V single point, with a search for lower electronic states, 2 runs (120 to 126 atoms): 80 to 118 s each on one H100.", "rev-vdW-DF2 single points on 4 structures in the DFT code, with a search for lower electronic states (126 atoms): 463 s on 16 vCPUs (Intel Xeon).", "RPBE single points on 4 structures in the DFT code, with a search for lower electronic states (126 atoms): 1,883 s on 16 vCPUs (Intel Xeon).", "HSE06-D3(BJ) single points on 4 structures in the DFT code, with a search for lower electronic states (126 atoms): 5,075 s on 16 vCPUs (AMD EPYC).", "ωB97M-V single points on 4 structures in the DFT code, with a search for lower electronic states (126 atoms): 383 s on one H100.", "r²SCAN+rVV10 force constants by finite differences in the DFT code, 6 runs (119 to 126 atoms): 351 to 3,915 s each on 16 vCPUs (AMD EPYC, Intel Xeon).", "r²SCAN+rVV10 force constants by finite differences in the DFT code, 4 runs (2 to 4 atoms): 25 to 72 s each on 8 vCPUs (AMD EPYC).", "HSE06-D3(BJ) single point, with a search for lower electronic states (126 atoms): 34 s on one H100."]}